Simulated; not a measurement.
{"formula": "ZrCl2", "space_group": "R3m", "property": "piezoelectric response", "method": {"name": "r²SCAN+rVV10, from the Berry phases and stresses of strained cells, the Born charges and the vibrations at Γ, at 0 K, with the response to a field in r²SCAN", "program": "dft", "known_error": "In our tests of r²SCAN on three crystals like wurtzite, d₃₃ was 2 to 20% from the measured one, and a soft crystal's coefficients, or those whose electrons' and atoms' parts largely cancel, can be much further off."}, "notes": ["The coefficients are the independent ones of one domain, in Voigt's notation, with x along a and y in the plane of a and b. e is for a held strain, and d for a free crystal. Both change sign in the inverted crystal."], "caution": "Some of these results are doubtful; see the notes after them.", "values": {"largest_longitudinal_e_C_per_m2": 0.04, "largest_longitudinal_d_pC_per_N": 0.5, "largest_shear_d_pC_per_N": 0.9, "size_of_hydrostatic_d_pC_per_N": 0.5, "largest_longitudinal_g_mV_m_per_N": 13.3, "largest_thickness_coupling_k2_percent": 0.0, "largest_shear_thickness_coupling_k2_percent": 0.0, "largest_clamped_film_e31f_C_per_m2": 0.05, "largest_harvesting_figure_GPa": 0.02, "e_C_per_m2": {"e15": 0.0, "e22": 0.04, "e31": 0.01, "e33": 0.02}, "d_pC_per_N": {"d15": 0.5, "d22": 0.3, "d31": 0.0, "d33": 0.5}, "elastic_constants_GPa": {"C11": 145, "C12": 27.8, "C13": 11.5, "C33": 38.8, "C44": 8.8, "C14": 2.2}}, "structure": {"cell": {"a": 3.389, "c": 19.378}, "sites": [["Zr", "3a", 0, 0, 0], ["Cl", "3a", 0, 0, 0.245], ["Cl", "3a", 0, 0, 0.4217]], "relaxed_in": "r²SCAN+rVV10", "starting_structure": "a measured one from the Crystallography Open Database"}, "ground_state": {"method": "r²SCAN+rVV10", "program": "dft", "energy_above_hull_meV_per_atom": 0, "magnetic_order": "none"}, "notes_on_the_results": {"notes": ["The longitudinal e is largest in size along (x, y, z) = (0.00, 0.99, 0.11), at +0.04 C/m². Of that, −0.09 comes from the electrons with the atoms held, and +0.13 from the atoms' shifts, which follow the vibration at 258 cm⁻¹ (56% Cl and 44% Zr, by kinetic energy).", "A plate's most nearly longitudinal thickness vibration has a coupling k² of under 0.1%, however the plate is cut. A shear thickness vibration's k² is under 0.1% in any cut.", "In a film that its substrate holds in the plane, the transverse coefficient e₃₁,f, which is the charge on its faces for a stretch in the plane, is up to 0.05 C/m² in size, with the film's normal along (x, y, z) = (0.00, −1.00, 0.02). The harvesting figure e₃₁,f²/ε is under 0.1 GPa.", "In size, the largest longitudinal d is 0.5 pC/N, along (x, y, z) = (0.00, 0.83, 0.56). The largest voltage coefficient g of a plate with electrodes on its faces, which is d over the free crystal's permittivity, both along its normal, is 13.3 mV m/N, along c. The largest shear coefficient of any cut is 0.9 pC/N in size, with the field along a, and the shear in a plane that contains the field. The hydrostatic coefficient, which is the polarisation that an equal pressure on all sides gives, is 0.5 pC/N in size. For a field along the polar axis, in whichever sense gives the larger result, the least of the three principal strain coefficients is 0.0 pC/N. That is no further from zero than its error of 0.8 pC/N, so its sign isn't settled.", "No total e here reaches 0.1 C/m², and two programs' values can differ by 0.02 C/m², so e and the figures that follow from it are rough.", "The remaining notes are on the crystal's structure and ground state.", "Learned potentials relaxed some other structures of this formula and put them higher, and DFT didn't calculate them, so one may still be lower.", "At its size, the gap in r²SCAN+rVV10 is typically 20 to 40% too narrow, by our tests, and can be under half the real one."]}, "run_times": {"this_property": ["r²SCAN+rVV10 finite-difference Γ-point phonons with their ground state (3 atoms, 256 k-points): 21 s on 4 vCPUs (AMD EPYC).", "r²SCAN DFPT permittivity and Born charges with their ground state (3 atoms, 256 k-points, further k-points of its own for the field's response): 24 s on 4 vCPUs (AMD EPYC).", "r²SCAN+rVV10 single point with Berry-phase polarisation, 5 runs (3 atoms, 10×10×10 k-mesh): 9 to 15 s each on 4 vCPUs (AMD EPYC), summing to 66 s.", "Together these used 7.4 vCPU-minutes."]}}